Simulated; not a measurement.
{"series": "Crystals of Zn4 with 4 ligands bound by 1 C, 4 ligands bound by 1 N and 1 O to 2 metal atoms", "what_changes": "the ligands, or the crystal's form", "about": "These values are gathered from the members' own records, and the series may have further members that aren't given here. A pair of members is compared in the methods that have both. The methods disagree on it if two put it in opposite orders, each by more than any stated margin, and it's otherwise too close to tell if one is within that margin. Signs are counted likewise. A percentage is null where the mean size is within the margin. Agreement between methods doesn't show that they're right.", "quantities": [{"quantity": "the static energy of sublimation, in kJ/mol", "methods_and_checks": ["Plane-wave PAW DFT in VASP 6.6.1, at 520 eV, without spin–orbit coupling. rev-vdW-DF2 relaxed the crystal, with its cell and in its starting symmetry unless a mode at Γ proved clearly unstable, and the free molecule. r²SCAN-D4, r²SCAN+rVV10 and, in all but the dearest crystals, PBE0-D4 are single points on those structures. The compound is taken to stay this crystal and to evaporate whole: melting, other crystal forms, the loss of a ligand and decomposition weren't calculated, so a value doesn't show that it can be sublimed. In a check against measurements, rev-vdW-DF2 met our marks for enthalpies and temperatures, but missed our mark for changes between like compounds. They're mostly halides, carbonyls, cyclopentadienyls and β-diketonates, with no amide or alkoxide. Some vibrations, single points and gases' shapes were redone after its first scores. On 69 measured crystals the enthalpy's mean error was 13% in rev-vdW-DF2, 13% in r²SCAN-D4, 19% in r²SCAN+rVV10 and 11% in PBE0-D4, with biases of +8%, +3%, +17% and +3%. Part of that is the measurements', as two of one compound differ by 13% on average, in the 39 that have several. In rev-vdW-DF2 the change between 92 like pairs was off by 14 kJ/mol (81% of its mean size), with the right sign in 40 of the 53 changes of 10 kJ/mol or more. On 29, the kelvins at which a measured pressure is reached were off by 8%, 12%, 8% and 12%, in that order of methods, and the pressures by a mean 1.0, 1.6, 1.0 and 1.7 powers of ten. For the 16 metal-organics, hypothetical packings included, log10 of the calculated pressure over the measured one averaged +1.2, +1.9, +0.1 and +2.4, and 9 M(acac)3's entropies of sublimation were 12 to 20% too high, which r²SCAN+rVV10's high enthalpies offset. Hypothetical packings were off by 24% in 25 enthalpies and 15% in 6 temperatures, in rev-vdW-DF2. The worst temperature, ZrBr4's, was off by -44%."], "members": [{"member": "Zn4(dmae)4(Me)4 (dmae is CN(C)CC[O-]; Me is [CH3-]) in P4_2/n, COD 4306769", "rev-vdW-DF2": 155.3, "r²SCAN-D4": 139.5, "r²SCAN+rVV10": 160.6, "PBE0-D4": 132.4}, {"member": "Zn4(dmae)4(Et)4 (dmae is CN(C)CC[O-]; Et is C[CH2-]) in P2_1/c, COD 4306768", "rev-vdW-DF2": 162.8, "r²SCAN-D4": 146.6, "r²SCAN+rVV10": 170.2, "PBE0-D4": 137.4}], "agreement": {"margin": 2.0, "all methods": {"on_each_member's_sign": {"agree": 2, "disagree": 0}, "on_each_pair's_order": {"agree": 1, "disagree": 0}}, "r²SCAN-D4 against rev-vdW-DF2": {"on_each_member's_sign": {"agree": 2, "disagree": 0}, "on_each_pair's_order": {"agree": 1, "disagree": 0}, "mean_difference": -16.0, "mean_absolute_difference_as_percent_of_the_mean_size": 10.1, "mean_absolute_difference_in_changes_between_members_as_percent_of_their_mean_size": 5.3}, "r²SCAN+rVV10 against rev-vdW-DF2": {"on_each_member's_sign": {"agree": 2, "disagree": 0}, "on_each_pair's_order": {"agree": 1, "disagree": 0}, "mean_difference": 6.35, "mean_absolute_difference_as_percent_of_the_mean_size": 4.0, "mean_absolute_difference_in_changes_between_members_as_percent_of_their_mean_size": 28.0}, "PBE0-D4 against rev-vdW-DF2": {"on_each_member's_sign": {"agree": 2, "disagree": 0}, "on_each_pair's_order": {"agree": 1, "disagree": 0}, "mean_difference": -24.2, "mean_absolute_difference_as_percent_of_the_mean_size": 15.2, "mean_absolute_difference_in_changes_between_members_as_percent_of_their_mean_size": 33.3}}}]}